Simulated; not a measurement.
{"formula": "ZnSnP14", "space_group": "Pnma", "property": "point defect", "of": {"defect": "Sn vacancy"}, "method": {"name": "r²SCAN supercell at one k-point, searched from several starting structures in PBEsol, corrected for its size, and set against HSE06's band edges", "program": "VASP 6.6.1, with our DFT code for the band edges and the permittivity, and pydefect 0.10.1 for the correction", "known_error": "This sort of defect wasn't checked systematically, but donors' levels deeper than 0.1 eV were 0.4 eV from measured ones on average, and anion vacancies' 0.6 eV; formation energies were 0.5 eV off for Schottky and Frenkel pairs, nearly all in halides, and a like calculation of neutral oxygen vacancies was 0.8 eV off."}, "notes": ["Charges from +2 to −2 were calculated, in a supercell of 64 atoms whose images lie 9.8 Å apart. There, at one mean-value k-point, away from Γ, VASP relaxed 16 defect structures with PBEsol, and then, with r²SCAN, the best at each charge that the defect held. A relaxation stops, often at its first step in the second functional, once it is predicted to gain under 4 meV more in the first or 8 meV in the second, and that gain is counted. One that runs out of steps may have up to 50 meV left. The size correction (after Kumagai and Oba) uses a static permittivity of 9 to 29 by axis.", "Only the nearest neighbours are listed, so longer bonds may be left out.", "The remaining notes are on the crystal's structure and ground state.", "The gap in r²SCAN is typically 20 to 30% too narrow, by our tests."], "caution": "Some of these results are doubtful; see the notes after them.", "values": {"stable_charges": null, "transition_levels": null, "formation_energy_with_fermi_level_at_valence_band_top_eV": null, "formation_energy_with_fermi_level_in_mid_gap_eV": null}, "structure": {"cell": {"a": 12.928, "b": 9.809, "c": 10.717}, "sites": [["Zn", "4c", 0.1728, 0.25, -0.0061], ["Sn", "4c", 0.3252, 0.25, 0.5936], ["P", "4c", 0.0262, 0.25, 0.8453], ["P", "4c", 0.0951, 0.25, 0.3946], ["P", "4c", 0.3168, 0.25, 0.8468], ["P", "4c", 0.4516, 0.25, 0.2228], ["P", "8d", 0.0239, 0.5776, 0.8521], ["P", "8d", 0.0573, 0.0825, 0.7135], ["P", "8d", 0.0874, 0.5773, 0.4101], ["P", "8d", 0.1434, 0.0523, 0.1242], ["P", "8d", 0.1869, 0.0785, 0.3204]], "relaxed_in": "r²SCAN", "starting_structure": "a calculated one from the Materials Project"}, "ground_state": {"method": "r²SCAN", "program": "our DFT code", "energy_above_hull_meV_per_atom": 0, "magnetic_order": "none"}, "notes_on_the_results": {"notes": ["The band edges are HSE06's, by our DFT code, 1.9 eV apart. Aligned by the mean electrostatic potential, HSE06's valence-band top lies 0.26 eV below r²SCAN's, and its conduction-band bottom 0.18 eV above r²SCAN's, whose gap is 1.45 eV with the supercell's settings. These values leave out spin–orbit coupling, which hardly changes the ground state's gap. Unless it is said below, a deep level stays put while those edges move, so its depth changes by that edge's shift.", "The defect's levels aren't settled, since at a charge of +2 the whole cell rearranged. Started from the same rearrangement, the perfect supercell gains nothing that matters in PBEsol, so the rearrangement is the defect's own, and reaches too far for this cell.", "The study goes on without counting those runs of the defect, so none of the numbers below is settled. That leaves no calculated state at a charge of +2, though one there may be stable. It may lie far lower, so any formation energy below may be far too high, and any charge beyond those that were calculated is a guess. As the Fermi level rises through the gap, the defect's charge goes from 0 to −1, then −2. (0/−1) lies 0.60 eV above the valence-band top and 1.28 eV below the conduction-band bottom. (−1/−2) lies 0.82 eV above the valence-band top and 1.07 eV below the conduction-band bottom.", "At a charge of 0, one P atom nearby moves 1.2 Å towards the site, and then has 3 P at 2.26 Å. At a charge of −1, with one unpaired electron and 45% of the atoms' spin on two P, its 4 nearest P (at first 2.68 to 3.01 Å away) move by up to 0.1 Å outwards and 0.2 Å inwards. At a charge of −2, its 4 nearest P (at first 2.68 to 3.01 Å away) move about 0.1 Å inwards.", "Formation energy, not settled: 1.20 eV with the Fermi level in mid-gap (1.67 eV at the valence-band top and −0.69 eV at the conduction-band bottom), under the conditions of growth that favour the defect most, with a chemical potential, counted from the element at 0 K, of −0.44 eV for Sn, in equilibrium with elemental P and solid ZnP₂ from the Materials Project. Under the conditions that favour it least, it costs 0.36 eV more. Where the energy is below zero, the defect would form until it had moved the Fermi level.", "At a charge of −1 the defect can capture an electron from the conduction-band bottom, which frees 1.07 eV. Its luminescence isn't settled, since its levels aren't, so these numbers are only for information. The atoms then move, by 3.3 amu^½ Å in mass-weighted distance, and give 0.28 eV to phonons, so the emission peaks at 0.79 eV. Of that relaxation, 0.07 eV is the correction for the cell's size, mostly for the ions' polarisation beyond it. The motion and its forces are only those within the cell. By the forces that set off that motion, the phonons' mean energy is 30 meV, and so the Huang–Rhys factor is 9.2. That makes the band 0.22 eV wide at half its height in the cold, and 0.30 eV at 300 K. The two states' parabolas cross 0.57 eV up, which is the classical barrier to capture without light. Any error in HSE06's gap passes into these energies.", "At a charge of +2 at least one starting structure didn't settle, or rearranged the whole cell, and is left out.", "These further numbers aren't settled. A state at a charge of +2 isn't counted, since the whole cell rearranged. If it is counted, then by r²SCAN's own states, at +2, 0, −1 and −2, the uncounted state at a charge of +2 misses being stable by 0.36 eV. A carrier in a wide orbital is counted from its band edge there, and moves with it from r²SCAN to HSE06. The energy of so spread a hole depends on the cell. At its one k-point, the perfect crystal's highest filled level lies 0.13 eV below the valence-band top."]}, "run_times": {"this_property": ["Our DFT code, r²SCAN single point (64 atoms, 8 k-points): 13 s on 16 vCPUs (AMD EPYC).", "Our DFT code, HSE06 single point with band energies (64 atoms, 4 k-points, bands at 1 k-point): 4.7 min on 32 vCPUs (AMD EPYC).", "Our DFT code, r²SCAN single point with band energies (64 atoms, 3×3×3 k-mesh, bands at 4 k-points): 23 s on 16 vCPUs (AMD EPYC).", "Our DFT code, r²SCAN DFPT Γ-point phonons, permittivity and Born charges with their ground state (64 atoms, 24 k-points, further k-points of its own for the field's response): 15 min on 16 vCPUs (AMD EPYC).", "Our DFT code, r²SCAN DFPT Γ-point phonons with their ground state (64 atoms, 72 k-points): 50 min on 16 vCPUs (AMD EPYC).", "pydefect, finite-size charge corrections, 17 runs: 2 to 3 s each on 4 vCPUs, summing to 38 s.", "Its runs, timed or not, include those on the perfect crystal, and any on an element, but not those behind its hull of competing phases."]}}